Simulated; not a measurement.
{"formula": "PrPO4", "space_group": "P2_1/c", "property": "lattice thermal conductivity", "of": {"temperature_K": 600}, "method": {"name": "the phonons' Boltzmann equation with three-phonon, four-phonon and isotope scattering, and wave-like tunnelling between branches, on forces from r²SCAN", "program": "Our DFT code, phono3py 4.13 and FourPhonon 1.3, with our own scripts for the force constants", "known_error": "In our test of r²SCAN near 300 K on 44 crystals that are bonded in three dimensions, it lay typically 13% above single crystals' measured values and 50% above polycrystals', and one in ten was off by a factor of 2."}, "notes": ["The conductivity is a mean over directions, for the perfect lattice as it is at 0 K, whether or not that survives to this temperature.", "The force constants were fitted to the forces in 70 randomly displaced supercells, with Born charges found by perturbation theory in our DFT code with r²SCAN.", "The strongest bonds set the cubic forces' share, which says little of a loosely held atom.", "The carriers' medians are weighted by the heat that each mode carries, and that of the free path needn't be the product of the other two. These medians follow whichever modes still carry the heat, so more scattering can raise them.", "Branches are counted from the lowest at each wavevector.", "The phonons' mesh has 245 wavevectors, and a listed mode's share of the heat is that of all its equivalent wavevectors together. The modes nearest Γ also stand for the longer waves that the mesh misses, so their shares, and those of the lowest frequencies, depend on the mesh.", "Tunnelling between branches is in the conductivity, and is left out of the shares of the heat and of the medians.", "The 4f levels of Pr, which scatter phonons and hold heat in a real crystal, are left out.", "Wavevectors q are in the reciprocal axes of the conventional cell.", "Our tests of these vibrations against measurement had no crystal with a partly filled 4f shell in the core.", "The remaining notes are on the crystal's structure and ground state.", "Pr is calculated as trivalent, with its 4f electrons held in the core, so their moment and levels are left out. Its PAW file is pslibrary's, regenerated with an added f projector that was set by agreement with VASP.", "Pr's filled 4f level can really lie above the anions' bands, and narrow the gap greatly.", "The gap in r²SCAN is usually too narrow, unless a real 4f level lies inside it."], "caution": "The crystal's structure or ground state is in some doubt; see the notes after the results.", "structure": {"cell": {"a": 6.453, "b": 7.034, "c": 8.215, "beta": 126.29}, "sites": [["Pr", "4e", 0.1823, 0.1583, 0.282], ["P", "4e", 0.3091, 0.6627, 0.1965], ["O", "4e", 0.1179, 0.6684, 0.6191], ["O", "4e", 0.1931, 0.5062, 0.2506], ["O", "4e", 0.3335, 0.6056, 0.0275], ["O", "4e", 0.4153, 0.2129, 0.1262]], "relaxed_in": "r²SCAN", "starting_structure": "a measured one from the Crystallography Open Database"}, "values": {"conductivity_W_per_m_K": 2.1, "conductivity_by_axis_W_per_m_K": {"a": 2.5, "b": 2.0, "c": 2.3}, "principal_conductivities_W_per_m_K": [1.8, 2.0, 2.5], "isotopically_pure_conductivity_W_per_m_K": 2.1, "conductivity_in_100_nm_grains_W_per_m_K": 1.9, "conductivity_by_axis_within_one_100_nm_grain_W_per_m_K": {"a": 2.2, "b": 1.7, "c": 2.0}, "frequency_below_which_heat_is_carried_in_100_nm_grains_cm-1": {"50%": 70, "90%": 403}, "percent_of_heat_by_the_lowest_three_branches_in_100_nm_grains": 65, "lattice_thermal_diffusivity_mm2_per_s": 0.73, "isochoric_heat_capacity_MJ_per_m3_K": 2.88, "heat_carriers": {"median_free_path_nm": 9.8, "median_speed_km_per_s": 2.8, "median_lifetime_ps": 3.0, "percent_of_heat_capacity_that_carries_half_the_heat": 0.75}, "frequency_below_which_heat_is_carried_cm-1": {"50%": 64, "90%": 276}, "percent_of_heat_by_frequency_cm-1": {"0 to 100": 74, "100 to 200": 13, "200 to 300": 4, "300 to 400": 1, "400 to 500": 1, "500 to 600": 2, "600 to 700": 1, "over 700": 4}, "percent_of_heat_by_branch": {"1": 28, "2": 22, "3": 19, "4": 3, "5": 2, "6": 2, "7 to 72": 23}, "modes_that_carry_the_most_heat": [{"branch": 3, "at": "q = (1/7, 1/7, 0)", "equivalent_wavevectors": 4, "frequency_cm-1": 64, "speed_km_per_s": 5.3, "lifetime_ps": 4.7, "percent_of_heat": 2.9}, {"branch": 3, "at": "q = (1/7, 1/7, −1/5)", "equivalent_wavevectors": 4, "frequency_cm-1": 70, "speed_km_per_s": 5.7, "lifetime_ps": 4.0, "percent_of_heat": 2.7}, {"branch": 3, "at": "q = (0, 1/7, 0)", "equivalent_wavevectors": 2, "frequency_cm-1": 44, "speed_km_per_s": 6.3, "lifetime_ps": 7.0, "percent_of_heat": 2.7}, {"branch": 3, "at": "q = (1/7, 0, 0)", "equivalent_wavevectors": 2, "frequency_cm-1": 56, "speed_km_per_s": 6.0, "lifetime_ps": 5.2, "percent_of_heat": 2.6}, {"branch": 2, "at": "q = (0, 1/7, 0)", "equivalent_wavevectors": 2, "frequency_cm-1": 24, "speed_km_per_s": 3.5, "lifetime_ps": 21, "percent_of_heat": 2.5}, {"branch": 3, "at": "q = (1/7, 0, −1/5)", "equivalent_wavevectors": 2, "frequency_cm-1": 58, "speed_km_per_s": 6.4, "lifetime_ps": 4.6, "percent_of_heat": 2.5}, {"branch": 1, "at": "q = (0, 0, 1/5)", "equivalent_wavevectors": 2, "frequency_cm-1": 29, "speed_km_per_s": 2.8, "lifetime_ps": 23, "percent_of_heat": 2.4}, {"branch": 1, "at": "q = (0, 1/7, 1/5)", "equivalent_wavevectors": 4, "frequency_cm-1": 35, "speed_km_per_s": 2.8, "lifetime_ps": 14, "percent_of_heat": 2.4}], "heat_capacity_weighted_anharmonic_linewidth_percent_of_frequency": 3.5, "cubic_forces_at_classical_thermal_displacements_percent_of_harmonic": 18, "four_phonon_percent_of_heat_carrying_phonons_scattering": 14, "tunnelling_percent_of_conductivity": 22}, "ground_state": {"method": "r²SCAN", "program": "our DFT code", "energy_above_hull_meV_per_atom": 0, "magnetic_order_without_4f_moments": "none"}, "notes_on_the_results": {"notes": ["The direction of the lowest principal value lies 16° from the normal to a and b.", "The conductivity would be 16% higher without four-phonon scattering, and unchanged in the relaxation-time approximation.", "Our own correction for the longest sound waves, which phono3py's mesh samples poorly, gives 13% of the conductivity.", "The grains' walls are taken to scatter every phonon. The conductivity in grains includes 0.46 W/(m K) of tunnelling, which was calculated again with the walls' scattering added to the modes' widths. The values by axis within one grain include tunnelling.", "Tunnelling isn't calculated again for the mean values without four-phonon scattering and with one isotope of each element, but is held at 0.46 W/(m K).", "By the fitted force constants, the lowest optical mode at Γ is 88 cm⁻¹, with 72% of its kinetic energy on Pr and 24% on O; and the lowest mode of the waves that double the cell, at q = (0, 0, 1/2), is 59 cm⁻¹, moving the atoms mostly along a, with 69% of its kinetic energy on Pr and 22% on O. A mode can be low because its atoms are heavy, so these shares needn't show which atom is held most loosely.", "A separate calculation of its harmonic spectrum, by frozen waves, found no imaginary mode at its own wavevectors.", "The remaining notes are on the crystal's structure and ground state.", "Only estimates put some other structures of this formula higher, so one may still be lower. They rest partly on a stored DFT result in VASP's r²SCAN, shifted by a fit to the scale of our DFT code's r²SCAN, and partly on a structure that a learned potential relaxed, and DFT didn't."]}, "run_times": {"this_property": ["Drawing of randomly displaced supercells: 3 s on 4 vCPUs (AMD EPYC).", "Our DFT code, r²SCAN single point, 72 runs: from 7 s (72 atoms, 4 k-points) to 32 s (120 atoms, 2×2×2 k-mesh) on 16 vCPUs (AMD EPYC), summing to 18 min.", "Our DFT code, r²SCAN single point, 2 runs (96 atoms, 2 k-points): 21 to 23 s each on 4 vCPUs (AMD EPYC).", "Our DFT code, r²SCAN DFPT permittivity and Born charges with their ground state (24 atoms, 36 k-points): 1.8 min on 16 vCPUs (AMD EPYC).", "phono3py and FourPhonon, phonon Boltzmann transport with three-phonon scattering and randomly sampled four-phonon processes, after a fit of force constants to given forces (24 atoms, 245 three-phonon q-points): 6.3 min on 16 vCPUs (Intel Xeon).", "Together these used 7.0 vCPU-hours."]}}